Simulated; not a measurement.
{"formula": "SrBi(CO3)2", "space_group": "C2/c", "property": "band gap", "method": {"name": "HSE06, without phonons or spin–orbit coupling, but for the values that name the coupling", "program": "dft", "known_error": "In our tests HSE06 closed several narrow gaps, of up to 0.3 eV, and an optical one of 0.75 eV. A zero can also be false where the real crystal has a lower symmetry."}, "notes": ["The calculation keeps the crystal's symmetry, so it could miss a gap that needs orbitals or charges to order, or atoms to pair."], "caution": "The crystal's structure or ground state is in some doubt; see the notes after the results.", "values": {"band_gap_eV": 0.0, "band_gap_with_spin_orbit_eV": 0.0}, "structure": {"cell": {"a": 9.516, "b": 8.844, "c": 6.722, "beta": 107.8}, "sites": [["Sr", "4e", 0, 0.0764, 0.25], ["Bi", "4e", 0, 0.5336, 0.25], ["C", "8f", 0.2247, 0.1264, 0.6613], ["O", "8f", 0.1028, 0.1926, 0.6406], ["O", "8f", 0.1477, 0.3138, 0.2567], ["O", "8f", 0.221, -0.0127, 0.5952]], "relaxed_in": "r²SCAN", "starting_structure": "a calculated one from the Alexandria database"}, "ground_state": {"method": "r²SCAN", "program": "dft", "energy_above_hull_meV_per_atom": 87, "band_gap_eV": 0.0, "band_gap_with_spin_orbit_eV": 0.0, "magnetic_order": "none"}, "notes_on_the_results": {"notes": ["The valence and conduction bands overlap, by at least 0.33 eV.", "When HSE06 is made self-consistent with spin–orbit coupling, any gap is still under 0.05 eV.", "The remaining notes are on the crystal's structure and ground state.", "The ground state's bands, in r²SCAN, touch or overlap only slightly, and that functional can close a real gap."]}, "run_times": {"this_property": ["HSE06 single point with band energies (20 atoms, 60 k-points, bands at 8 k-points): 26 s on 16 vCPUs (AMD EPYC).", "HSE06+SOC single point with band energies (20 atoms, 60 k-points, bands at 1 k-point): 2.5 min on 32 vCPUs (AMD EPYC).", "Together these used 87 vCPU-minutes."]}}